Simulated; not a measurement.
{"formula": "TbAsSe", "space_group": "Pnma", "property": "orbital make-up of the electronic states", "method": {"name": "r²SCAN, with Löwdin's projections of the states", "program": "our DFT code", "known_error": "In our tests on 61 crystals, our DFT code and VASP agreed within 0.05 eV on a centre and 1 point on a share nine times in ten, but another choice of orbitals often changes a share by 10 to 60% of itself, and typically moves a centre by 0.1 eV, or by 0.3 for an early metal's d and 0.7 for a metal's p."}, "notes": ["Our DFT code projects the states on free atoms' orbitals, made orthogonal by Löwdin's method, and our own script averages over energy, so counts and shares are approximate.", "A shell's centre is the mean energy of the middle 80% of its filled states, over all its element's atoms, and its marks are the means around their 10% and 90% points. Its count includes its share of the bonds, so a formally empty shell has one too.", "Energies are from the Fermi level, and states are counted down to −17 eV. A shell may have gaps between its marks, so its centre is a mean and needn't be a level. Weight in a distant band can pull a mark far out, and the centre too.", "Densities of states are of both spins, and are converged to about 5%, except beside narrow peaks and in dips. Those at the Fermi level are averaged over about 0.1 eV, so beside a steep edge they take in its tail.", "The rest of the states lies in shells that aren't named, such as most elements' outer s, or in no orbital, as between the atoms. Most metals' empty p shells aren't projected on, so their neighbours' counts and shares take in part of that weight.", "The d shell of Tb is wide enough to take in part of the neighbours' states, so its weight in the filled states and at the Fermi level can be too high.", "These states are calculated without spin–orbit coupling, which would split Se 4p.", "The remaining notes are on the crystal's structure and ground state.", "Tb is calculated as trivalent, with its 4f electrons held in the core, so their moment and levels are left out. Its PAW file is pslibrary's, regenerated with an added f projector that was set by agreement with VASP."], "caution": "The crystal's structure or ground state is in some doubt; see the notes after the results.", "values": {"filled_shells": {"Tb 5d": {"electrons_per_atom": 2.0, "centre_eV": null, "lower_mark_eV": null, "upper_mark_eV": -1.1}, "As 4s": {"electrons_per_atom": 1.7, "centre_eV": -10.8, "lower_mark_eV": -13.3, "upper_mark_eV": -5.5}, "As 4p": {"electrons_per_atom": 3.4, "centre_eV": null, "lower_mark_eV": null, "upper_mark_eV": -1.0}, "Se 4p": {"electrons_per_atom": 4.6, "centre_eV": -2.71, "lower_mark_eV": -4.4, "upper_mark_eV": -1.2}}, "states_at_the_fermi_level_per_eV_per_atom": 0.005, "mean_states_per_eV_per_atom_in_ranges_from_the_fermi_level": {"−1.5 to 0 eV": 0.42, "−0.3 to 0 eV": 0.003, "0 to 0.3 eV": 0.018, "0 to 1.5 eV": 0.13}, "shares_at_the_fermi_level_percent": {"As 4p": 61, "As 4s": 16, "Se 4p": 11, "Tb 5d": 8, "the rest": 4}, "states_at_the_fermi_level_per_eV_per_atom_of_its_element": {"Tb 5d": 0.001, "As 4s": 0.002, "As 4p": 0.009, "Se 4p": 0.002}}, "structure": {"cell": {"a": 17.548, "b": 3.9, "c": 3.949}, "sites": [["Tb", "4c", 0.1397, 0.25, 0.2331], ["As", "4c", 0.0019, 0.25, 0.7105], ["Se", "4c", 0.3126, 0.25, 0.2355]], "relaxed_in": "r²SCAN", "starting_structure": "a calculated one from the Materials Project"}, "ground_state": {"method": "r²SCAN", "program": "our DFT code", "energy_above_hull_meV_per_atom": 0, "magnetic_order_without_4f_moments": "none"}, "notes_on_the_results": {"notes": ["Part of Tb 5d lies far down, among the s bands, which pull its lower mark down to −11.3 eV, and can pull its centre too, which comes out at −3.47 eV, so neither is given as a value.", "Part of As 4p lies far down, among the s bands, which pull its lower mark down to −7.5 eV, and can pull its centre too, which comes out at −3.13 eV, so neither is given as a value.", "Within 1.5 eV of the Fermi level the density of states, per eV and atom and averaged over about 0.1 eV, is highest (0.78) at −1.40 eV. Unaveraged, it is under 0.002, as in a gap or a very light band, from about −0.13 to +0.13 eV.", "The remaining notes are on the crystal's structure and ground state.", "The ground state's bands, in r²SCAN, touch or overlap only slightly, and that functional can close a real gap."]}, "run_times": {"this_property": ["Our DFT code, r²SCAN single point with density of states (12 atoms, 192 k-points, 1,156-point k-mesh for the density of states): 36 s on 16 vCPUs (AMD EPYC)."]}}